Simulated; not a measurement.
{"fragment": "Zr(CH3O)(MeCp)", "formula": "ZrC7H10O", "abbreviations": {"MeCp": "methylcyclopentadienyl, C6H7"}, "face": "ZrSi₂(021)", "about": "Part of a network of reactions for the thermal atomic layer deposition of ZrSi2 on itself. The slab was cut from the crystal at rev-vdW-DF2's lattice (a = 3.698, b = 14.789, c = 3.674 Å), and is 8.9 Å thick, with its lowest 56% of atoms held and Si outermost. In rev-vdW-DF2 it had the lowest surface energy, by only 2.8%, of 36 endings of 9 low-index faces that aren't polar, each in its smallest cell, at chemical potentials midway between those of the film's equilibria with its two neighbouring solids. In rev-vdW-DF2's tests of this slab with Cl, CO and an adatom, a finer k-mesh than the energies' moved an energy of adsorption by up to 0.02 eV (1.3%), a wider cell (where the site was the same) by 0.03 eV (2.3%), and more held layers by 0.10 eV (7.1%), where the percentages are of those energies' mean size. By rev-vdW-DF2's static energies this ending would take up more Si even at the film's Si-poor limit, so a lone fragment here binds to a face that would probably be partly covered.", "method": "Plane-wave PAW DFT. rev-vdW-DF2 made the structures and vibrations, from starts that learned potentials proposed, and r²SCAN+rVV10, optB88-vdW and RPBE are single points on those structures. optB88-vdW is close kin to rev-vdW-DF2, so their agreement shows little, and RPBE has no dispersion, so it binds large fragments too weakly. A star marks what is adsorbed. Each fragment is alone in its cell on a clean face, where a film that grows is crowded and rough. Energies are electronic, with no zero-point energy unless they say so. The slab is Zr18Si36, with its lowest 30 atoms held, in a cell of 0.92 nm² by 27.5 Å, with a dipole correction. Its k-mesh is 2×2 shifted for structures and 3×3 for energies, which are extrapolated from a Gaussian smearing of 0.2 eV. Each energy had a search for lower electronic states. rev-vdW-DF2's also tested for a magnet, and the other methods have spin only where it found one. Free molecules and solids were relaxed in rev-vdW-DF2 too, in cells and meshes of their own, and each method has one cutoff for them and the slab. Atoms count as bonded within 1.22 times the sum of their covalent radii plus 0.1 Å, and hollows of different stacking aren't told apart. Wavenumbers are with the slab held still, so by the reduced mass the stretch of a bond to one of its atoms is too low, by up to about half where that atom is much the lighter.", "search": "The learned potential PET-MAD relaxed 112 starts, which were made by docking it at random sites. It then tried 96 changes to the lowest. Another learned potential relaxed 144 more starts. DFT relaxed 5 of the proposed structures.", "known_errors": ["Against 9 binding energies of H, O and small molecules on Ru, Rh and Ir, derived from measurements, the mean absolute error was 0.33 eV (29% of the mean size) in rev-vdW-DF2, 0.49 (43%) in r²SCAN+rVV10, 0.33 (29%) in optB88-vdW and 0.29 (25%) in RPBE. In rev-vdW-DF2, all of them were too strong. RPBE's error is mostly that of NH₃ and two alkanes, which it binds too weakly or not at all. In rev-vdW-DF2, 7 differences between them of over 0.2 eV (0.61 on average) were 25% off, and 100% had the right sign. So rev-vdW-DF2 missed our pass mark (0.2 eV and 25%, with differences under 50% off and 85% right in sign). Trends between faces are barely tested. No measured case had a halogen, a precursor or a large ligand, or was on Mo or a compound.", "In all 26 whole reactions that were checked against tabulated enthalpies (of metal halides, carbonyls and RuO₄), all four methods put the way from the gaseous precursor to the film too far uphill, by a mean 1.6 to 1.9 eV a molecule (47% to 57% of the mean size). Their spread doesn't show this error, and how it's shared among the steps is unknown.", "A random 75 early fragments were searched again, about three times as hard and from another seed. In rev-vdW-DF2 that found a state over 0.1 eV lower (3% of a mean formation energy) in 6 of them, by at most 0.8 eV. The larger ones among them had had about 50 to 65 starts on PET-MAD, where later ones have 112."], "first_starts_that_became_something_else_on_PET-MAD": {"Zr(cyclo[C(CH3)CCHCHCH])(CH3O)* + H*": 2, "ZrH(cyclo[C(CH3)CHCCHCH])(CH3O)*": 1, "Zr(cyclo[C(CH3)CHCHO(CH3)CHCH])*": 1, "Zr(cyclo[C(CH3)CHCCHCH])(CH3O)* + H*": 1, "others": 2}, "formation_energy_eV": {"reaction": "Zr(solid) + 7 CH4(g) + H2O(g) → Zr(CH3O)(MeCp)* + 10 H2(g)", "rev-vdW-DF2": 2.94, "r²SCAN+rVV10": 3.55, "optB88-vdW": 2.8, "RPBE": 5.33, "range": "2.53 eV, 69% of their mean size (0.75 eV without RPBE)", "signs": "agree"}, "in_rev-vdW-DF2": {"bonded": "Zr to 3 Si and 3 Zr; O to 1 Zr", "bonds_to_the_slab_Å": {"Zr1–Si(s)": [2.61, 2.75, 3.06], "Zr1–Zr(s)": [3.23, 3.54, 3.78], "O19–Zr(s)": [2.25]}, "own_bonds_Å": {"Zr1–C6": 2.56, "C2–C6": 1.5, "Zr1–C7": 2.54, "C6–C7": 1.42, "Zr1–C9": 2.5, "C7–C9": 1.42, "Zr1–C11": 2.48, "C9–C11": 1.42, "Zr1–C13": 2.5, "C6–C13": 1.43, "C11–C13": 1.42, "Zr1–O19": 2.1, "C15–O19": 1.42}, "bader_charge_e": 0.5, "bader_charges_e": {"Zr1": 1.68, "C2": 0.03, "C6": -0.12, "C7": -0.16, "C9": -0.16, "C11": -0.15, "C13": -0.18, "C15": 0.49, "O19": -1.21}, "work_function_eV": {"clean": 4.95, "with_it": 3.83}, "d_band_centre_of_the_bonded_atoms_when_clean_eV": 1.3, "largest_move_of_a_slab_atom_Å": 0.28, "wavenumbers_cm-1": "34 58 72 84 102 122 138 143 150 192 210 246 279 311 327 332 350 414 598 606 621 782 786 835 837 874 924 962 1014 1020 1025 1040 1058 1120 1137 1223 1229 1341 1365 1378 1393 1411 1424 1426 1428 1444 1477 2872 2926 2941 2984 3002 3009 3107 3114 3126 3138", "poses_and_their_eV_above_it_on_the_structures_mesh": [["Zr to 3 Si and 3 Zr; O to 1 Zr", 0.0], ["Zr to 3 Si and 3 Zr; O to 1 Zr", 0.04], ["Zr to 3 Si and 3 Zr; O to 1 Zr", 0.05]], "structure_Å": "Zr1 0.00 0.00 1.13; C2 1.90 2.30 3.16; H3 2.63 2.50 2.36; H4 2.40 2.46 4.13; H5 1.09 3.03 3.07; C6 1.39 0.89 3.08; C7 2.09 -0.23 2.55; H8 3.07 -0.20 2.08; C9 1.29 -1.40 2.75; H10 1.56 -2.41 2.45; C11 0.10 -1.00 3.40; H12 -0.73 -1.66 3.67; C13 0.15 0.41 3.59; H14 -0.61 1.03 4.07; C15 -2.97 -0.09 2.39; H16 -3.75 -0.87 2.38; H17 -2.44 -0.13 3.35; H18 -3.46 0.90 2.29; O19 -2.07 -0.30 1.31; Si(s) 0.15 0.07 -1.92; Zr(s) 2.48 -1.46 -1.32; Zr(s) -2.48 -0.39 -0.90; Zr(s) -0.41 2.72 -1.11; Si(s) -0.10 -2.05 -0.48; Si(s) 1.89 1.24 -0.45"}, "run_times": ["a search for a fragment's poses with the learned potential PET-MAD (73 atoms): 621 s on 16 vCPUs (Intel Xeon).", "relaxations with a learned potential, and not DFT (73 atoms): 44 s on one shared H100.", "rev-vdW-DF2 relaxation of a slab, 6 runs (54 to 73 atoms): 18 to 288 s each on 16 vCPUs (AMD EPYC, Intel Xeon).", "rev-vdW-DF2 single point on a slab, with a search for lower electronic states, 3 runs (54 to 73 atoms): 10 to 330 s each on 16 vCPUs (AMD EPYC, Intel Xeon).", "r²SCAN+rVV10 single point on a slab, with a search for lower electronic states, 2 runs (54 to 73 atoms): 74 to 227 s each on 16 vCPUs (AMD EPYC, Intel Xeon).", "optB88-vdW single point on a slab, with a search for lower electronic states, 2 runs (54 to 73 atoms): 55 to 75 s each on 16 vCPUs (Intel Xeon).", "RPBE single point on a slab, with a search for lower electronic states, 2 runs (54 to 73 atoms): 36 to 42 s each on 16 vCPUs (Intel Xeon).", "rev-vdW-DF2 force constants of an adsorbate by finite differences in the DFT code, 4 runs (73 atoms): 271 to 735 s each on 16 vCPUs (AMD EPYC, Intel Xeon)."]}